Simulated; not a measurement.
{"series": "The ions of Rh(C2H4)X, in the gas", "what_changes": "the ligand X", "about": "These values are gathered from the members' own records, and the series may have further members that aren't given here. A pair of members is compared in the methods that have both. The methods disagree on it if two put it in opposite orders, each by more than any stated margin, and it's otherwise too close to tell if one is within that margin. Signs are counted likewise. A percentage is null where the mean size is within the margin. Agreement between methods doesn't show that they're right.", "quantities": [{"quantity": "the vertical ionisation energy, in eV", "methods_and_checks": ["Single points in PySCF, in a triple-zeta basis with diffuse functions (quadruple zeta for CCSD(T)), on ωB97X-D3(BJ) structures, with a shared spin–orbit shift and, unless the value is vertical, zero-point energy. A member may never have been made. The check that follows covers only the members that are marked as within it. On 24 measured vertical ionisation energies of transition metals' compounds (d⁰ and d¹⁰ halides and oxides, metallocenes and two carbonyls), ωB97M-V is off by a mean of 0.22 eV (2.3%), which passes the limit of 5% that was set beforehand, as do its trends."], "members": [{"member": "RhCp(C2H4) (X = Cp)", "ωB97M-V": 6.96, "PBE0-D3(BJ)": 6.87, "r²SCAN-D4": 6.81, "B2GP-PLYP-D3(BJ)": 6.99, "CCSD(T)": 7.01}, {"member": "Rh(MeCp)(C2H4) (X = MeCp, methylcyclopentadienyl)", "ωB97M-V": 6.83, "PBE0-D3(BJ)": 6.73, "r²SCAN-D4": 6.67, "B2GP-PLYP-D3(BJ)": 6.87}, {"member": "Rh(EtCp)(C2H4) (X = EtCp, ethylcyclopentadienyl)", "ωB97M-V": 6.8, "PBE0-D3(BJ)": 6.69, "r²SCAN-D4": 6.63, "B2GP-PLYP-D3(BJ)": 6.83}, {"member": "Rh(C5Me5)(C2H4) (X = C5Me5, pentamethylcyclopentadienyl)", "ωB97M-V": 6.32, "PBE0-D3(BJ)": 6.18, "r²SCAN-D4": 6.09, "B2GP-PLYP-D3(BJ)": 6.28}, {"member": "Rh(acac)(C2H4) (X = acac, acetylacetonato)", "ωB97M-V": 7.21, "PBE0-D3(BJ)": 7.06, "r²SCAN-D4": 6.99, "B2GP-PLYP-D3(BJ)": 7.31}, {"member": "Rh(hfac)(C2H4) (X = hfac, hexafluoroacetylacetonato)", "ωB97M-V": 8.1, "PBE0-D3(BJ)": 7.99, "r²SCAN-D4": 7.91, "B2GP-PLYP-D3(BJ)": 8.24}, {"member": "Rh(Me-amd)(C2H4) (X = Me-amd, N,N'-dimethylacetamidinato)", "note": "In B2GP-PLYP-D3(BJ), Rh(Me-amd)(C2H4)⁺ at the neutral's structure slid away from the electronic state that it started in.", "ωB97M-V": 6.79, "PBE0-D3(BJ)": 6.65, "r²SCAN-D4": 6.53, "B2GP-PLYP-D3(BJ)": 6.91}, {"member": "Rh(iPr-amd)(C2H4) (X = iPr-amd, N,N'-diisopropylacetamidinato)", "note": "In B2GP-PLYP-D3(BJ), Rh(iPr-amd)(C2H4)⁺ at the neutral's structure slid away from the electronic state that it started in.", "ωB97M-V": 6.66, "PBE0-D3(BJ)": 6.5, "r²SCAN-D4": 6.36, "B2GP-PLYP-D3(BJ)": 6.78}], "agreement": {"margin": 0.05, "all methods": {"on_each_member's_sign": {"agree": 8, "disagree": 0}, "on_each_pair's_order": {"agree": 24, "disagree": 1, "too_close_to_tell": 3}}, "PBE0-D3(BJ) against ωB97M-V": {"on_each_member's_sign": {"agree": 8, "disagree": 0}, "on_each_pair's_order": {"agree": 25, "disagree": 0, "too_close_to_tell": 3}, "mean_difference": -0.125, "mean_absolute_difference_as_percent_of_the_mean_size": 1.8, "mean_absolute_difference_in_changes_between_members_as_percent_of_their_mean_size": 5.5}, "r²SCAN-D4 against ωB97M-V": {"on_each_member's_sign": {"agree": 8, "disagree": 0}, "on_each_pair's_order": {"agree": 25, "disagree": 0, "too_close_to_tell": 3}, "mean_difference": -0.21, "mean_absolute_difference_as_percent_of_the_mean_size": 3.0, "mean_absolute_difference_in_changes_between_members_as_percent_of_their_mean_size": 11.2}, "B2GP-PLYP-D3(BJ) against ωB97M-V": {"on_each_member's_sign": {"agree": 8, "disagree": 0}, "on_each_pair's_order": {"agree": 24, "disagree": 0, "too_close_to_tell": 4}, "mean_difference": 0.0675, "mean_absolute_difference_as_percent_of_the_mean_size": 1.1, "mean_absolute_difference_in_changes_between_members_as_percent_of_their_mean_size": 13.0}}}, {"quantity": "the adiabatic ionisation energy, in eV", "methods_and_checks": ["Single points in PySCF, in a triple-zeta basis with diffuse functions (quadruple zeta for CCSD(T)), on ωB97X-D3(BJ) structures, with a shared spin–orbit shift and, unless the value is vertical, zero-point energy. A member may never have been made. Each ion has the lowest form that any start reached. Other isomers weren't searched for, and may lie lower. The check that follows covers only the members that are marked as within it. On 23 measured adiabatic ionisation energies of transition metals' compounds (small oxides, carbonyls, Cp compounds and three monofluorides), ωB97M-V is off by a mean of 0.22 eV (2.9%), which passes the limit of 5% that was set beforehand, as do its trends."], "members": [{"member": "RhCp(C2H4) (X = Cp)", "ωB97M-V": 6.59, "PBE0-D3(BJ)": 6.57, "r²SCAN-D4": 6.57, "B2GP-PLYP-D3(BJ)": 6.7, "CCSD(T)": 6.7}, {"member": "Rh(MeCp)(C2H4) (X = MeCp, methylcyclopentadienyl)", "ωB97M-V": 6.47, "PBE0-D3(BJ)": 6.44, "r²SCAN-D4": 6.43, "B2GP-PLYP-D3(BJ)": 6.57}, {"member": "Rh(EtCp)(C2H4) (X = EtCp, ethylcyclopentadienyl)", "ωB97M-V": 6.43, "PBE0-D3(BJ)": 6.4, "r²SCAN-D4": 6.39, "B2GP-PLYP-D3(BJ)": 6.53}, {"member": "Rh(C5Me5)(C2H4) (X = C5Me5, pentamethylcyclopentadienyl)", "ωB97M-V": 5.93, "PBE0-D3(BJ)": 5.85, "r²SCAN-D4": 5.82, "B2GP-PLYP-D3(BJ)": 5.98}, {"member": "Rh(acac)(C2H4) (X = acac, acetylacetonato)", "ωB97M-V": 7.01, "PBE0-D3(BJ)": 6.93, "r²SCAN-D4": 6.9, "B2GP-PLYP-D3(BJ)": 7.16}, {"member": "Rh(hfac)(C2H4) (X = hfac, hexafluoroacetylacetonato)", "ωB97M-V": 7.9, "PBE0-D3(BJ)": 7.83, "r²SCAN-D4": 7.81, "B2GP-PLYP-D3(BJ)": 8.07}, {"member": "Rh(Me-amd)(C2H4) (X = Me-amd, N,N'-dimethylacetamidinato)", "ωB97M-V": 6.48, "PBE0-D3(BJ)": 6.35, "r²SCAN-D4": 6.28, "B2GP-PLYP-D3(BJ)": 6.53}, {"member": "Rh(iPr-amd)(C2H4) (X = iPr-amd, N,N'-diisopropylacetamidinato)", "ωB97M-V": 6.37, "PBE0-D3(BJ)": 6.23, "r²SCAN-D4": 6.15, "B2GP-PLYP-D3(BJ)": 6.46}], "agreement": {"margin": 0.05, "all methods": {"on_each_member's_sign": {"agree": 8, "disagree": 0}, "on_each_pair's_order": {"agree": 25, "disagree": 0, "too_close_to_tell": 3}}, "PBE0-D3(BJ) against ωB97M-V": {"on_each_member's_sign": {"agree": 8, "disagree": 0}, "on_each_pair's_order": {"agree": 25, "disagree": 0, "too_close_to_tell": 3}, "mean_difference": -0.0725, "mean_absolute_difference_as_percent_of_the_mean_size": 1.1, "mean_absolute_difference_in_changes_between_members_as_percent_of_their_mean_size": 8.6}, "r²SCAN-D4 against ωB97M-V": {"on_each_member's_sign": {"agree": 8, "disagree": 0}, "on_each_pair's_order": {"agree": 25, "disagree": 0, "too_close_to_tell": 3}, "mean_difference": -0.104, "mean_absolute_difference_as_percent_of_the_mean_size": 1.6, "mean_absolute_difference_in_changes_between_members_as_percent_of_their_mean_size": 13.9}, "B2GP-PLYP-D3(BJ) against ωB97M-V": {"on_each_member's_sign": {"agree": 8, "disagree": 0}, "on_each_pair's_order": {"agree": 25, "disagree": 0, "too_close_to_tell": 3}, "mean_difference": 0.103, "mean_absolute_difference_as_percent_of_the_mean_size": 1.5, "mean_absolute_difference_in_changes_between_members_as_percent_of_their_mean_size": 8.0}}}, {"quantity": "the adiabatic electron affinity, in eV", "methods_and_checks": ["Single points in PySCF, in a triple-zeta basis with diffuse functions (quadruple zeta for CCSD(T)), on ωB97X-D3(BJ) structures, with a shared spin–orbit shift and, unless the value is vertical, zero-point energy. A member may never have been made. Each ion has the lowest form that any start reached. Other isomers weren't searched for, and may lie lower. The check that follows covers only the members that are marked as within it. On 36 measured adiabatic electron affinities of transition metals' compounds (mostly oxides and carbonyls, with only two halides), ωB97M-V is off by a mean of 0.20 eV (9.8%), which passes the limit of 12% that was set beforehand, as do its trends."], "members": [{"member": "RhCp(C2H4) (X = Cp)", "ωB97M-V": 1.05, "PBE0-D3(BJ)": 1.0, "r²SCAN-D4": 1.06, "B2GP-PLYP-D3(BJ)": 0.95, "CCSD(T)": 1.04}, {"member": "Rh(MeCp)(C2H4) (X = MeCp, methylcyclopentadienyl)", "ωB97M-V": 0.96, "PBE0-D3(BJ)": 0.92, "r²SCAN-D4": 0.97, "B2GP-PLYP-D3(BJ)": 0.84}, {"member": "Rh(EtCp)(C2H4) (X = EtCp, ethylcyclopentadienyl)", "ωB97M-V": 1.0, "PBE0-D3(BJ)": 0.96, "r²SCAN-D4": 1.0, "B2GP-PLYP-D3(BJ)": 0.87}, {"member": "Rh(C5Me5)(C2H4) (X = C5Me5, pentamethylcyclopentadienyl)", "ωB97M-V": 0.78, "PBE0-D3(BJ)": 0.74, "r²SCAN-D4": 0.79, "B2GP-PLYP-D3(BJ)": 0.64}, {"member": "Rh(acac)(C2H4) (X = acac, acetylacetonato)", "ωB97M-V": 1.05, "PBE0-D3(BJ)": 1.02, "r²SCAN-D4": 1.0, "B2GP-PLYP-D3(BJ)": 0.96}, {"member": "Rh(hfac)(C2H4) (X = hfac, hexafluoroacetylacetonato)", "ωB97M-V": 1.82, "PBE0-D3(BJ)": 1.88, "r²SCAN-D4": 1.99, "B2GP-PLYP-D3(BJ)": 1.99}, {"member": "Rh(Me-amd)(C2H4) (X = Me-amd, N,N'-dimethylacetamidinato)", "ωB97M-V": 0.77, "PBE0-D3(BJ)": 0.72, "r²SCAN-D4": 0.73, "B2GP-PLYP-D3(BJ)": 0.71}, {"member": "Rh(iPr-amd)(C2H4) (X = iPr-amd, N,N'-diisopropylacetamidinato)", "ωB97M-V": 0.91, "PBE0-D3(BJ)": 0.86, "r²SCAN-D4": 0.89, "B2GP-PLYP-D3(BJ)": 0.86}], "agreement": {"margin": 0.05, "all methods": {"on_each_member's_sign": {"agree": 8, "disagree": 0}, "on_each_pair's_order": {"agree": 20, "disagree": 1, "too_close_to_tell": 7}}, "PBE0-D3(BJ) against ωB97M-V": {"on_each_member's_sign": {"agree": 8, "disagree": 0}, "on_each_pair's_order": {"agree": 22, "disagree": 0, "too_close_to_tell": 6}, "mean_difference": -0.03, "mean_absolute_difference_as_percent_of_the_mean_size": 4.3, "mean_absolute_difference_in_changes_between_members_as_percent_of_their_mean_size": 9.8}, "r²SCAN-D4 against ωB97M-V": {"on_each_member's_sign": {"agree": 8, "disagree": 0}, "on_each_pair's_order": {"agree": 21, "disagree": 0, "too_close_to_tell": 7}, "mean_difference": 0.0112, "mean_absolute_difference_as_percent_of_the_mean_size": 3.7, "mean_absolute_difference_in_changes_between_members_as_percent_of_their_mean_size": 20.6}, "B2GP-PLYP-D3(BJ) against ωB97M-V": {"on_each_member's_sign": {"agree": 8, "disagree": 0}, "on_each_pair's_order": {"agree": 21, "disagree": 0, "too_close_to_tell": 7}, "mean_difference": -0.065, "mean_absolute_difference_as_percent_of_the_mean_size": 10.3, "mean_absolute_difference_in_changes_between_members_as_percent_of_their_mean_size": 30.1}}}, {"quantity": "the peak of the total cross section for ionisation by electrons, in Å²", "methods_and_checks": ["The binary-encounter-Bethe (BEB) model, on PySCF's Hartree–Fock orbitals with its threshold moved to DFT's ionisation energy, or on G₀W₀'s levels from ωB97X-D3(BJ). Both have core potentials beyond Ne. On 1 measured peak cross section of a transition metal's compound, BEB on Hartree–Fock's levels is off by 0.30 Å² (2.0%), but that is too few to judge."], "members": [{"member": "RhCp(C2H4) (X = Cp)", "BEB on Hartree–Fock's levels": 21.9, "BEB on G₀W₀'s levels": 26.1}, {"member": "Rh(MeCp)(C2H4) (X = MeCp, methylcyclopentadienyl)", "BEB on Hartree–Fock's levels": 24.5, "BEB on G₀W₀'s levels": 29.1}, {"member": "Rh(EtCp)(C2H4) (X = EtCp, ethylcyclopentadienyl)", "BEB on Hartree–Fock's levels": 27.1, "BEB on G₀W₀'s levels": 32.0}, {"member": "Rh(C5Me5)(C2H4) (X = C5Me5, pentamethylcyclopentadienyl)", "BEB on Hartree–Fock's levels": 35.0, "BEB on G₀W₀'s levels": 41.7}, {"member": "Rh(acac)(C2H4) (X = acac, acetylacetonato)", "BEB on Hartree–Fock's levels": 25.2, "BEB on G₀W₀'s levels": 30.1}, {"member": "Rh(hfac)(C2H4) (X = hfac, hexafluoroacetylacetonato)", "BEB on Hartree–Fock's levels": 25.3, "BEB on G₀W₀'s levels": 30.6}, {"member": "Rh(Me-amd)(C2H4) (X = Me-amd, N,N'-dimethylacetamidinato)", "BEB on Hartree–Fock's levels": 25.8, "BEB on G₀W₀'s levels": 30.8}, {"member": "Rh(iPr-amd)(C2H4) (X = iPr-amd, N,N'-diisopropylacetamidinato)", "BEB on Hartree–Fock's levels": 35.9, "BEB on G₀W₀'s levels": 42.5}], "agreement": {"BEB on G₀W₀'s levels against BEB on Hartree–Fock's levels": {"on_each_member's_sign": {"agree": 8, "disagree": 0}, "on_each_pair's_order": {"agree": 28, "disagree": 0}, "mean_difference": 5.28, "mean_absolute_difference_as_percent_of_the_mean_size": 19.1, "mean_absolute_difference_in_changes_between_members_as_percent_of_their_mean_size": 18.4}}}, {"quantity": "the mean static electronic polarisability, in Å³", "methods_and_checks": ["ωB97M-V without its VV10 term, in PySCF, with all electrons in x2c-TZVPPall and diffuse functions. The polarisability is the electronic part alone, from the dipole in small static fields. The check that follows covers only the members that are marked as within it. On 16 measured polarisabilities (of hydrides, halides, three metallocenes and OsO4), ωB97M-V is off by a mean of 0.31 Å³ (3.6%), which passes the limit of 6% that was set beforehand, as do its trends."], "members": [{"member": "RhCp(C2H4) (X = Cp)", "ωB97M-V": 16.8}, {"member": "Rh(MeCp)(C2H4) (X = MeCp, methylcyclopentadienyl)", "ωB97M-V": 18.6}, {"member": "Rh(EtCp)(C2H4) (X = EtCp, ethylcyclopentadienyl)", "ωB97M-V": 20.5}, {"member": "Rh(C5Me5)(C2H4) (X = C5Me5, pentamethylcyclopentadienyl)", "ωB97M-V": 26.1}, {"member": "Rh(acac)(C2H4) (X = acac, acetylacetonato)", "ωB97M-V": 19.8}, {"member": "Rh(hfac)(C2H4) (X = hfac, hexafluoroacetylacetonato)", "ωB97M-V": 20.0}, {"member": "Rh(Me-amd)(C2H4) (X = Me-amd, N,N'-dimethylacetamidinato)", "ωB97M-V": 19.1}, {"member": "Rh(iPr-amd)(C2H4) (X = iPr-amd, N,N'-diisopropylacetamidinato)", "ωB97M-V": 26.1}]}]}